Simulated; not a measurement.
{"formula": "NaPaPuS4", "space_group": "Imma", "property": "band gap", "method": {"name": "HSE06, without phonons or spin–orbit coupling", "program": "dft", "known_error": "We have no test on such magnets, and in our tests on four magnetic dioxides of actinides HSE06 missed the measured gap by 0.3 eV on average."}, "notes": ["Spin–orbit coupling, which is left out, splits a partly filled f shell, and may change this gap markedly.", "The remaining notes are on the crystal's structure and ground state.", "Few compounds of Pa have been made, so a missing competing phase is likelier than usual.", "A partly filled 5f shell has several states in r²SCAN, and a calculation can end in one that is up to 0.1 eV per atom above the lowest, with another gap and another ranking of the magnetic orders.", "The ground state's moments on protactinium and plutonium are the spins alone, without the orbital moments that spin–orbit coupling brings. The real moments on protactinium and plutonium, and their order, may be quite different, or they may vanish.", "r²SCAN puts the filled 5f levels of protactinium and plutonium too high and the empty ones too low, so the real gap may be much wider than r²SCAN's.", "r²SCAN+rVV10 can choose the wrong magnetic order, or give one to a crystal that really has none."], "caution": "The crystal's structure or ground state is in some doubt; see the notes after the results.", "values": {"band_gap_eV": 1.63, "gap_type": "direct", "valence_top_at": "Γ", "conduction_bottom_at": "Γ", "least_direct_gap_eV": 1.63, "band_gap_with_spin_orbit_eV": null}, "structure": {"cell": {"a": 8.234, "b": 8.241, "c": 11.61}, "sites": [["Na", "4e", 0, 0.25, 0.63], ["Pa", "4a", 0, 0, 0], ["Pu", "4c", 0.25, 0.25, 0.25], ["S", "8h", 0, 0.0229, 0.2334], ["S", "8i", 0.2223, 0.25, 0.0078]], "relaxed_in": "r²SCAN+rVV10", "starting_structure": "a calculated one from the Alexandria database"}, "ground_state": {"method": "r²SCAN+rVV10", "program": "dft", "energy_above_hull_meV_per_atom": 97, "band_gap_eV": 0.1, "band_gap_with_spin_orbit_eV": 0.09, "magnetic_order": "ferromagnetic", "kind_of_order_is_decided_in_this_method": false}, "notes_on_the_results": {"notes": ["Both edges belong to the majority spin.", "HSE06 with spin–orbit coupling isn't set up here for magnets. The change that the coupling makes in r²SCAN+rVV10 would leave a gap of 1.62 eV, but what it does to this partly filled shell there needn't hold in HSE06.", "The remaining notes are on the crystal's structure and ground state.", "The magnetic order is undecided, since the lowest states are too close to rank with confidence."]}, "run_times": {"this_property": ["HSE06 single point with band energies, 2 runs (14 atoms, 16 k-points, bands at 4 k-points, spin-polarised): 5.8 to 8.8 min each on 16 vCPUs (Intel Xeon).", "PBEsol+U single point, 2 runs (14 atoms, 2×2×2 k-mesh, spin-polarised): 27 s to 3.8 min each on 4 vCPUs (Intel Xeon).", "PBEsol+U search for the lowest filling of the orbitals (14 atoms, 2×2×2 k-mesh, spin-polarised, light settings): 2.0 min on 4 vCPUs (Intel Xeon).", "Together these used 4.3 vCPU-hours."]}}